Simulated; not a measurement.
{"formula": "BaZn(BO3)F", "space_group": "P-6", "property": "large polarons", "method": {"name": "r²SCAN, by Fröhlich's model and Feynman's solution of it, from the band masses, the Born charges and the vibrations at Γ", "program": "dft", "known_error": "In our tests on six simple semiconductors and halides, the electrons' coupling lay within 20% of the value that follows from measurements in five (listed by Devreese, arXiv:cond-mat/0004497) and was half of it in CuCl (whose measured phonon we took from memory), and holes, edges of d or f bands and compounds of Pb, Bi or Po weren't tested."}, "notes": ["Masses are in electron masses, at the polar phonons' energy from each band edge, and α is the Fröhlich coupling. The model leaves out short-range forces, which can trap a carrier whatever its α.", "The remaining notes are on the crystal's structure and ground state.", "The gap in r²SCAN is typically 20 to 30% too narrow, by our tests."], "values": {"electron_frohlich_coupling": 3.06, "electron_polaron_binding_meV": 151, "electron_polaron_mass_m_e": 0.96, "hole_frohlich_coupling": 6.61, "hole_polaron_binding_meV": null, "hole_polaron_mass_m_e": null, "mean_longitudinal_polar_phonon_meV": 47}, "structure": {"cell": {"a": 5.062, "c": 4.294}, "sites": [["Ba", "1a", 0, 0, 0], ["Zn", "1d", "1/3", "2/3", 0.5], ["B", "1f", "2/3", "1/3", 0.5], ["O", "3k", 0.3837, 0.074, 0.5], ["F", "1c", "1/3", "2/3", 0]], "relaxed_in": "r²SCAN", "starting_structure": "a measured one from the Crystallography Open Database"}, "ground_state": {"method": "r²SCAN", "program": "dft", "energy_above_hull_meV_per_atom": 8, "magnetic_order": "none"}, "notes_on_the_results": {"notes": ["ε∞ is 2.90 and ε₀ is 9.82, and 1/ε∞ − 1/ε₀, as a mean over directions, is 0.242. The longitudinal polar modes that screen most lie between 24 and 164 meV. One mean stands for them only roughly.", "Electrons, at Γ: the conductivity mass is 0.50, and α uses ⟨√m⟩² = 0.50. Summed over the polar modes, α is 3.06, and with a mean phonon of 47 meV the length √(ħ/2mω) is 12.7 Å. The polaron is bound by 151 meV, and its mass is 0.96.", "Holes, at K: the conductivity mass is 2.1, and α uses ⟨√m⟩² = 2.3. Summed over the polar modes, α is 6.61, and with a mean phonon of 47 meV the length √(ħ/2mω) is 5.9 Å. The polaron is bound by 354 meV, and its mass is 37. By direction and band, the masses run from about 1.6 to 5.8 or more, so one mass stands for them only roughly. The polaron's binding and mass count as no value, since so strongly coupled a carrier may well trap itself and hop, which a large polaron's model doesn't describe. Another valley at A, 0.12 eV further from the gap, is left out."]}, "run_times": {"this_property": ["r²SCAN DFPT Γ-point phonons, permittivity and Born charges with their ground state (7 atoms, 150 k-points, 150-point k-mesh for the density and further k-points of its own for the field's response): 10 s on 16 vCPUs (AMD EPYC).", "r²SCAN single point with band energies, 6 runs (7 atoms, 150 k-points): from 4 s (bands at 10 k-points) to 8 s (bands at 71 k-points) on 4 vCPUs (AMD EPYC), summing to 34 s.", "Together these used 4.9 vCPU-minutes."]}}